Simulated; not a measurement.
{"formula": "Na5SrCl7", "space_group": "Cmcm", "property": "electric field gradients and quadrupole couplings", "method": {"name": "r²SCAN", "program": "dft", "known_error": "In our tests on 74 crystals, 83 quadrupole couplings of various elements lay typically 10% from the measured ones, and within 25% four times in five, though small ones can be far off."}, "notes": ["The gradients are for atoms at rest. Vzz is the tensor's principal value of largest size. A coupling is the size of eQVzz/h, for the isotope's tabulated quadrupole moment Q (Stone, IAEA, INDC(NDS)-0833, 2021). A site's number counts its element's sites in the structure's order.", "The remaining notes are on the crystal's structure and ground state.", "The gap of a halide in r²SCAN is typically 25 to 35% too narrow, by our tests."], "caution": "Some of these results are doubtful; see the notes after them.", "values": {"sites": {"Na1": {"Vzz_1e21_V_per_m2": 0.189, "asymmetry": 0.4, "isotope": "23Na", "quadrupole_coupling_size_MHz": 0.475, "highest_NQR_line_MHz": 0.243}, "Na2": {"Vzz_1e21_V_per_m2": -0.26, "asymmetry": 0.27, "isotope": "23Na", "quadrupole_coupling_size_MHz": 0.652, "highest_NQR_line_MHz": 0.33}, "Na3": {"Vzz_1e21_V_per_m2": -0.21, "asymmetry": 0.72, "isotope": "23Na", "quadrupole_coupling_size_MHz": 0.524, "highest_NQR_line_MHz": 0.284}, "Sr": {"Vzz_1e21_V_per_m2": 4.16, "asymmetry": 0.87, "isotope": "87Sr", "quadrupole_coupling_size_MHz": 30.6, "highest_NQR_line_MHz": 4.78}, "Cl1": {"Vzz_1e21_V_per_m2": 1.64, "asymmetry": 0.18, "Vzz_axis": "along b", "isotope": "35Cl", "quadrupole_coupling_size_MHz": 3.24, "highest_NQR_line_MHz": 1.63}, "Cl2": {"Vzz_1e21_V_per_m2": 0.6, "asymmetry": 0.5, "Vzz_axis": "towards a neighbouring Na", "isotope": "35Cl", "quadrupole_coupling_size_MHz": 1.19, "highest_NQR_line_MHz": 0.619}, "Cl3": {"Vzz_1e21_V_per_m2": -3.73, "asymmetry": 0.14, "Vzz_axis": "at 15° to its shortest bond (to Na)", "isotope": "35Cl", "quadrupole_coupling_size_MHz": 7.36, "highest_NQR_line_MHz": 3.69}, "Cl4": {"Vzz_1e21_V_per_m2": -0.28, "asymmetry": 0.3, "Vzz_axis": "at 68° to its shortest bond (to Na)", "isotope": "35Cl", "quadrupole_coupling_size_MHz": 0.549, "highest_NQR_line_MHz": 0.279}}}, "structure": {"cell": {"a": 3.998, "b": 13.071, "c": 23.345}, "sites": [["Na", "4a", 0, 0, 0], ["Na", "8f", 0, 0.2758, 0.0713], ["Na", "8f", 0, 0.4582, 0.6435], ["Sr", "4c", 0, 0.7948, 0.25], ["Cl", "4c", 0, 0.4532, 0.25], ["Cl", "8f", 0, 0.0933, 0.6114], ["Cl", "8f", 0, 0.1867, 0.1767], ["Cl", "8f", 0, 0.3646, 0.5361]], "relaxed_in": "r²SCAN", "starting_structure": "a calculated one from the Alexandria database"}, "ground_state": {"method": "r²SCAN", "program": "dft", "energy_above_hull_meV_per_atom": 13, "magnetic_order": "none"}, "notes_on_the_results": {"notes": ["By Löwdin's projections, Cl1's p orbital along the axis of Vzz holds 1.85 electrons, and the two across it 1.87 each on average; Cl2's p orbital along the axis of Vzz holds 1.91 electrons, and the two across it 1.92 each on average; Cl3's p orbital along the axis of Vzz holds 1.91 electrons, and the two across it 1.86 each on average. These counts move charge from anions to cations, so they compare only between sites with like neighbours, and to about 0.03 electron. In our tests an imbalance of under 0.2 electron followed the gradient poorly.", "Where the asymmetry is near 1, Vzz's sign and axis say little."]}, "run_times": {"this_property": ["r²SCAN single point with electric field gradients (26 atoms, 80 k-points): 12 s on 16 vCPUs (Intel Xeon).", "r²SCAN single point (26 atoms, 80 k-points): 18 s on 16 vCPUs (Intel Xeon).", "Together these used 8.0 vCPU-minutes."]}}